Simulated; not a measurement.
{"formula": "AgMg2InSe4", "space_group": "I-42m", "property": "surface energy and band edges", "of": {"face": "(1 0 1)", "termination": "half a plane of Ag, with Se at 0.67 Å beneath it as cut"}, "method": {"name": "r²SCAN+rVV10 on a slab, with HSE06 for the band edges that are marked so", "program": "dft", "known_error": "In our tests on ten faces, ionisation energies were on average 0.4 eV off in HSE06 and 0.8 in r²SCAN, and up to 1.1 and 1.7 too low (MgO), and seven faces' affinities 0.3 and 0.4 eV off on average, and up to 0.9 and 1.2; the surface energy is untested."}, "notes": ["The band edges are the crystal's own, and leave out the face's states in the gap.", "The cut leaves half of one plane on each side, and a face that ends in a whole plane can have very different values.", "The cut breaks 5.0 Ag–Se (2.65 Å) and 5.0 Mg–Se (2.57 Å) bonds per nm², for the two new faces together.", "The slab is bare and stoichiometric. A learned potential (PET-OMat) chose its cut and starting positions, from which r²SCAN+rVV10 relaxed it, with its middle held. A reconstruction may have been missed.", "The remaining notes are on the crystal's structure and ground state.", "r²SCAN+rVV10 puts Cu's and Ag's filled d levels too high, so such a compound's gap is typically 0.6 to 1.1 eV too narrow, and can close."], "caution": "Some of these results are doubtful; see the notes after them.", "values": {"surface_energy_J_per_m2": 0.62, "ionisation_energy_eV": 6.03, "electron_affinity_eV": 4.34, "ionisation_energy_hse06_eV": 6.37, "electron_affinity_hse06_eV": 4.16, "gap_at_face_eV": 1.36, "filled_surface_states_above_valence_top_eV": 0.33, "tensile_surface_stress_averaged_over_directions_N_per_m": 0.0, "outer_atoms_move_out_from_slab_middle_A": {"Ag": -1.03}}, "structure": {"cell": {"a": 6.051, "c": 11.708}, "sites": [["Ag", "2a", 0, 0, 0], ["Mg", "4d", 0, 0.5, 0.25], ["In", "2b", 0, 0, 0.5], ["Se", "8i", 0.2457, 0.2457, 0.371]], "relaxed_in": "r²SCAN+rVV10", "starting_structure": "a calculated one from the Alexandria database", "slab": {"atoms": 64, "thickness_A": 21.5, "surface_cell": {"a": 6.05, "b": 13.18, "gamma": 90.0}}}, "ground_state": {"method": "r²SCAN+rVV10", "program": "dft", "energy_above_hull_meV_per_atom": 17, "magnetic_order": "none"}, "notes_on_the_results": {"notes": ["Relaxing moves Ag atoms by up to 1.1 Å, so the values are of a face that has rearranged, and may no longer end as it was cut."]}, "run_times": {"this_property": ["The learned potential PET-OMat, first guess at the structure, which DFT may not use (8 atoms): 10 s on 4 vCPUs (AMD EPYC).", "The learned potential PET-OMat, screening and relaxations of candidate slabs, 3 runs (at most 128 atoms): from 44 s (1 face) to 4.4 min (13 faces) on 16 vCPUs, summing to 6.2 min.", "r²SCAN+rVV10 single point, 8 runs: from 21 s (40 atoms, 9 k-points, cell with vacuum) to 1.7 min (32 atoms, 81 k-points, cell with vacuum) on 16 vCPUs (AMD EPYC), summing to 5.7 min.", "r²SCAN+rVV10 single point, 8 runs: from 8 s (8 atoms, 54 k-points) to 45 s (24 atoms, 16 k-points, cell with vacuum) on 4 vCPUs (AMD EPYC), summing to 3.9 min.", "r²SCAN+rVV10 relaxation in a fixed cell, 6 runs (cell with vacuum): from 18 s (32 atoms, 9 k-points, 3 steps) to 88 s (64 atoms, 6 k-points, 5 steps) on 16 vCPUs (AMD EPYC), summing to 4.1 min.", "r²SCAN+rVV10 single point with band energies, 3 runs (cell with vacuum): from 38 s (32 atoms, 16 k-points, bands at 16 k-points) to 2.9 min (64 atoms, 8 k-points, bands at 14 k-points) on 16 vCPUs (AMD EPYC), summing to 4.3 min.", "r²SCAN+rVV10 single point with band energies, 2 runs (8 atoms, bands at 1 k-point): 6 s (32 k-points) and 7 s (75 k-points) on 4 vCPUs (AMD EPYC).", "HSE06 single point (8 atoms, 75 k-points): 14 s on 16 vCPUs (AMD EPYC).", "HSE06 single point, 2 runs (24 atoms, 4 k-points, cell with vacuum): 4.8 to 5.6 min each on 16 vCPUs (AMD EPYC).", "HSE06 single point (48 atoms, 2 k-points, cell with vacuum): 9.7 min on 32 vCPUs (AMD EPYC).", "Together these used 14 vCPU-hours.", "These runs were for 4 cuts of its faces together."]}}